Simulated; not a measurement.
{"formula": "MnCo2Zn", "space_group": "Imm2", "property": "magnetic ground state among collinear orders", "method": {"name": "r²SCAN", "program": "dft", "known_error": "On metals of V to Ni other than oxides and halides in our tests, it told rightly whether a magnet has a net moment or is an antiferromagnet in 82 of 96, made strong magnets' net moments 14% too large on average, and gave moments to 13 of 22 that have no magnetic order. Its competing phases and elements may have used any of our builds. Put on one zero, their energies agreed within 0.13 meV per atom in nine of ten, but about one magnetic run in fifty ended in another state."}, "notes": ["The moments are spins alone, and a site's is that within a sphere whose radius is about 0.4 of its atom's shortest bond.", "A label such as Co1 counts that element's sites, in the structure's order.", "Moments that are too large can reverse the polarisation's sign, as they do in iron.", "r²SCAN puts the magnetic metals Cr, Fe and Co too low in energy beside many of their compounds, so one that has been made can seem unstable, most of all where that element is among its competing phases.", "In our tests r²SCAN made most magnetic metals' net moments too large, a few by over half. A weak moment can be several times too large, and even a large one may not be real."], "caution": "Some of these results are doubtful; see the notes after them.", "structure": {"cell": {"a": 3.017, "b": 4.065, "c": 7.985}, "sites": [["Mn", "2a", 0, 0, 0], ["Co", "2a", 0, 0, 0.4817], ["Co", "2b", 0, 0.5, 0.7535], ["Zn", "2b", 0, 0.5, 0.2315]], "relaxed_in": "r²SCAN", "starting_structure": "a calculated one from the Alexandria database"}, "values": {"magnetic_order": "ferromagnetic", "kind_of_order_is_decided_in_this_method": true, "net_moment_μB_per_formula_unit": 6.94, "magnetisation_T": 1.65, "site_moments_μB": {"Mn": 3.52, "Co1": 1.79, "Co2": 1.91, "Zn": -0.06}, "spin_polarisation_at_fermi_level_percent": -22, "list_of_orders": [{"order": "parallel spins", "energy_meV_per_magnetic_atom": 0}, {"order": "spins opposed in none of the Co1–Co2 pairs at 2.37 Å, all of the Co2–Mn pairs at 2.53 Å, none of the Co1–Mn pairs at 2.53 Å and none of the Co2–Mn pairs at 2.84 Å", "energy_meV_per_magnetic_atom": 132}, {"order": "spins opposed in none of the Co1–Co2 pairs at 2.37 Å, none of the Co2–Mn pairs at 2.53 Å, half of the Co1–Mn pairs at 2.53 Å and half of the Co2–Mn pairs at 2.84 Å", "energy_meV_per_magnetic_atom": 134}, {"order": "spins opposed in all of the Co1–Co2 pairs at 2.37 Å, none of the Co2–Mn pairs at 2.53 Å, none of the Co1–Mn pairs at 2.53 Å and all of the Co2–Mn pairs at 2.84 Å (1.2 to 1.6 μB on Co)", "energy_meV_per_magnetic_atom": 174}]}, "ground_state": {"method": "r²SCAN", "program": "dft", "energy_above_hull_meV_per_atom": 41}, "notes_on_the_results": {"notes": ["By their coarse meshes of k-points, the list's energies can be several meV off.", "The polarisation is averaged over about 0.1 eV, and is negative since it favours the minority spin.", "This is the lowest state found from 18 collinear starts. The list's distances and energies, per Mn or Co atom, are from rougher runs with fewer k-points, on the structure relaxed from parallel spins. With the two compared states relaxed and with the full k-points, the best other state lies 125 meV per Mn or Co atom higher. The list leaves out further states, from +201 up."]}}